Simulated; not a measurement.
{"formula": "La3YS4", "space_group": "Cmmm", "property": "band gap", "method": {"name": "HSE06, without phonons or spin–orbit coupling", "program": "dft", "known_error": "In our tests HSE06 closed several narrow gaps, of up to 0.3 eV, and an optical one of 0.75 eV. A zero can also be false where the real crystal has a lower symmetry."}, "notes": ["The calculation keeps the crystal's symmetry, so it could miss a gap that needs orbitals or charges to order, or atoms to pair."], "values": {"band_gap_eV": 0.0}, "structure": {"cell": {"a": 8.224, "b": 11.607, "c": 4.093}, "sites": [["La", "2a", 0, 0, 0], ["La", "4f", 0.25, 0.25, 0.5], ["Y", "2b", 0.5, 0, 0], ["S", "4h", 0.2655, 0, 0.5], ["S", "4i", 0, 0.258, 0]], "relaxed_in": "r²SCAN", "starting_structure": "a calculated one from the Alexandria database"}, "ground_state": {"method": "r²SCAN", "program": "dft", "energy_above_hull_meV_per_atom": 11, "band_gap_eV": 0.0, "magnetic_order": "none"}, "run_times": {"this_property": ["HSE06 single point with band energies (8 atoms, 105 k-points, bands at 13 k-points): 22 s on 16 vCPUs (AMD EPYC)."]}}